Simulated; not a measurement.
{"conductor": "RuAl (CsCl type)", "boundary": "Σ3 (111)[1-10] symmetric tilt boundary", "disorientation_deg": 60.0, "guest": "P in place of Ru", "series": ["The resistance that guests add to the Σ3 (111)[1-10] symmetric tilt boundary of RuAl (CsCl type)", "The resistance that P adds to conductors' grain boundaries"], "method": "Landauer transmission at zero bias between two semi-infinite perfect crystals, from plane-wave PAW DFT in our DFT code, in r²SCAN, PBEsol and LAK (the meta-GGA of Lebeda, Aschebrock and Kümmel), all on one structure. The junction's potential comes from a slab of 55 atoms, with about 15 Å or more of each crystal, k-points that span 38 Å or more, a Gaussian smearing of 0.1 eV and no search for lower electronic states. Each crystal's potential comes from a bulk run of its own. The plane waves fade out smoothly around 450 eV in r²SCAN, 360 eV in PBEsol and 570 eV in LAK. The conductance per area, G, is averaged over the electrons' energies at 300 K, with the atoms at rest, and is summed over 1,250 inequivalent k-points in r²SCAN, which the program refined. With G₁ and G₂ the perfect crystals' ballistic conductances, the specific resistance is 1/G − (1/G₁ + 1/G₂)/2, a formula that takes the arriving electrons' directions to be randomised. 1 fΩ m² is 10⁻¹⁵ Ω m². Those sizes and methods are of the cell with 6.49 guests per nm². The clean boundary has the same cutoffs, in its own repeat.", "structure_found_by": "The clean boundary is flat, ordered and at 0 K. 1,140 trials on interatomic potentials, ranked by the learned potential PET-MAD, proposed its forms, at the crystal's own composition. r²SCAN relaxed the best in a periodic bicrystal, whose boundaries are about 12 Å apart, and this is the lowest that ended soundly, or the simplest that ties with it. It was then set between two perfect crystals at r²SCAN's lattice, which were held at the offset of that bicrystal's grains, and r²SCAN relaxed the 19 Å between them again, in a slab with about 7 Å or more of each. At 1.62 guests per nm², a learned potential proposed the guest's sites, r²SCAN relaxed 1 of them, and the lowest sound one was taken. Each denser cell starts from that site in a smaller repeat, with no new search, so it needn't be the lowest form at its coverage, and whether it would form wasn't calculated. Every cell was relaxed as a bicrystal with guests at one of its two boundaries, whose grains could part and slide, and then between perfect crystals as the clean one was. The guests are an ordered array, and not a random one. The dilute guest had no moment over 0.1 μB, so no cell has spin.", "tests": "On 15 ordered grain boundaries in 11 conductors, 25 Å of each crystal in the slab changed the resistance by at most 0.5%. Relaxing a region about 10 Å thicker around each of those boundaries changed its resistance by at most 2%. As a second code, SIESTA with TBtrans repeated 200 of our smaller ordered boundaries in PBEsol, on the same structures and by the same formula. Of those, 95 had a guest, and 183 were drawn at random. It gave no result on 2 more. Our DFT code's whole resistance differed from SIESTA's by a median 1.3%, and by at most 20%. In seven null tests, in which the guest was the host's own atom in a shaken supercell, the resistance came within 1.5% of the clean boundary's, and our margin for a real change is twice that. Without the refined run, what the guests add in the main method moved by a median 0.2% of the clean boundary's resistance, and by at most 3%, in 51 cells of 19 cases. A null test at copper's coherent twin was then 3.6% off, so without that run the margin is 7% at a boundary that reflects under a tenth.", "lab_check": "We found no usable measurement of what a known amount of an impurity adds to a boundary's resistance. On elemental metals' clean boundaries this method missed its lab check, as in earlier studies, since real polycrystals resisted up to several times as much.", "the_dilute_site": {"about": "In r²SCAN, PBEsol and RPBE, on r²SCAN's structures, scaled to each method's lattice, at a fixed length and at 0 K. A negative energy favours the boundary over the guest's lowest such site in the bulk. That form was also relaxed in a larger cell, of 432 sites, and these energies count from there. In 20 tests, twice the area moved such an energy by about 0.04 eV on average (3 to 6% of the mean size), and by 0.2 eV at most. The lab check above isn't of these energies.", "sort": "in place of Ru", "distance_from_the_boundary's_plane_A": 1.33}, "by_coverage": [{"guests_per_nm2": 1.62, "guests'_spacing_along_their_rows_and_between_those_A": [8.4, 7.3], "doubts": ["Some of these results are doubtful; see the notes after them."], "results": {"r²SCAN": {"specific_resistance_fOhm_m2": 1.92, "conductance_per_fOhm_m2": 0.3792, "perfect_crystal's_ballistic_conductance_per_fOhm_m2": 1.39, "percent_of_channels_reflected": 72.7, "program's_estimate_of_the_k_sum's_error_in_the_conductance_percent": 0.7}, "PBEsol": {"specific_resistance_fOhm_m2": 1.86, "conductance_per_fOhm_m2": 0.3864, "perfect_crystal's_ballistic_conductance_per_fOhm_m2": 1.38, "percent_of_channels_reflected": 72.0, "program's_estimate_of_the_k_sum's_error_in_the_conductance_percent": 0.6}, "LAK": {"specific_resistance_fOhm_m2": 1.99, "conductance_per_fOhm_m2": 0.3683, "perfect_crystal's_ballistic_conductance_per_fOhm_m2": 1.39, "percent_of_channels_reflected": 73.4, "program's_estimate_of_the_k_sum's_error_in_the_conductance_percent": 0.8}}, "clean_boundary's_specific_resistance_fOhm_m2": {"r²SCAN": 1.5, "PBEsol": 1.5, "LAK": 1.53}, "added_resistance_fOhm_m2": {"r²SCAN": 0.41, "PBEsol": 0.37, "LAK": 0.47}, "added_as_percent_of_the_clean": {"r²SCAN": 27, "PBEsol": 24, "LAK": 30}, "agreement": "All 3 methods with a value have it raise the resistance, by 24% to 30%.", "in_r²SCAN": {"guest's_neighbours_within_1.25_times_its_shortest_bonds_A": {"Ru": [2.29, 2.61, 2.61, 2.62], "Al": [2.5, 2.63, 2.63, 2.63, 2.78, 2.78, 2.79]}, "widening_over_the_clean_boundary_A": -0.01, "grains'_slide_from_the_start_A": 0.0, "largest_change_in_a_distance_under_3.5_A_from_the_start_A": 0.02, "guest's_Bader_charge_e": -1.16}, "notes_on_the_results": {"doubts": ["In r²SCAN and PBEsol and LAK this cell or the clean one lacks the second, refined self-consistent run, so their difference is less sure."]}}, {"guests_per_nm2": 3.24, "guests'_spacing_along_their_rows_and_between_those_A": [4.2, 7.3], "doubts": ["Some of these results are doubtful; see the notes after them."], "results": {"r²SCAN": {"specific_resistance_fOhm_m2": 2.08, "conductance_per_fOhm_m2": 0.3574, "perfect_crystal's_ballistic_conductance_per_fOhm_m2": 1.39, "percent_of_channels_reflected": 74.2, "program's_estimate_of_the_k_sum's_error_in_the_conductance_percent": 0.8}, "PBEsol": {"specific_resistance_fOhm_m2": 2.0, "conductance_per_fOhm_m2": 0.3675, "perfect_crystal's_ballistic_conductance_per_fOhm_m2": 1.38, "percent_of_channels_reflected": 73.5, "program's_estimate_of_the_k_sum's_error_in_the_conductance_percent": 0.9}, "LAK": {"specific_resistance_fOhm_m2": 2.17, "conductance_per_fOhm_m2": 0.3459, "perfect_crystal's_ballistic_conductance_per_fOhm_m2": 1.39, "percent_of_channels_reflected": 75.1, "program's_estimate_of_the_k_sum's_error_in_the_conductance_percent": 0.8}}, "clean_boundary's_specific_resistance_fOhm_m2": {"r²SCAN": 1.5, "PBEsol": 1.5, "LAK": 1.53}, "added_resistance_fOhm_m2": {"r²SCAN": 0.57, "PBEsol": 0.5, "LAK": 0.64}, "added_as_percent_of_the_clean": {"r²SCAN": 38, "PBEsol": 33, "LAK": 42}, "agreement": "All 3 methods with a value have it raise the resistance, by 33% to 42%.", "in_r²SCAN": {"guest's_neighbours_within_1.25_times_its_shortest_bonds_A": {"Ru": [2.27, 2.69, 2.69, 2.72], "Al": [2.52, 2.6, 2.6, 2.64, 2.75, 2.81, 2.81]}, "widening_over_the_clean_boundary_A": 0.0, "grains'_slide_from_the_start_A": 0.04, "largest_change_in_a_distance_under_3.5_A_from_the_start_A": 0.14, "guest's_Bader_charge_e": -1.24}, "notes_on_the_results": {"doubts": ["In r²SCAN and PBEsol and LAK this cell or the clean one lacks the second, refined self-consistent run, so their difference is less sure."]}}, {"guests_per_nm2": 6.49, "guests'_spacing_along_their_rows_and_between_those_A": [4.2, 3.7], "doubts": ["Some of these results are doubtful; see the notes after them."], "results": {"r²SCAN": {"specific_resistance_fOhm_m2": 1.61, "conductance_per_fOhm_m2": 0.4291, "perfect_crystal's_ballistic_conductance_per_fOhm_m2": 1.39, "percent_of_channels_reflected": 69.1, "program's_estimate_of_the_k_sum's_error_in_the_conductance_percent": 0.5}, "PBEsol": {"specific_resistance_fOhm_m2": 1.46, "conductance_per_fOhm_m2": 0.458, "perfect_crystal's_ballistic_conductance_per_fOhm_m2": 1.39, "percent_of_channels_reflected": 67.0, "program's_estimate_of_the_k_sum's_error_in_the_conductance_percent": 0.7}, "LAK": {"specific_resistance_fOhm_m2": 1.77, "conductance_per_fOhm_m2": 0.4015, "perfect_crystal's_ballistic_conductance_per_fOhm_m2": 1.38, "percent_of_channels_reflected": 71.0, "program's_estimate_of_the_k_sum's_error_in_the_conductance_percent": 0.7}}, "clean_boundary's_specific_resistance_fOhm_m2": {"r²SCAN": 1.5, "PBEsol": 1.5, "LAK": 1.53}, "added_resistance_fOhm_m2": {"r²SCAN": 0.11, "PBEsol": -0.04, "LAK": 0.24}, "added_as_percent_of_the_clean": {"r²SCAN": 7, "PBEsol": -2, "LAK": 16}, "agreement": "The change is within our margin of 3% in some of the methods.", "in_r²SCAN": {"guest's_neighbours_within_1.25_times_its_shortest_bonds_A": {"Ru": [2.24, 2.78, 2.79, 2.79], "Al": [2.58, 2.59, 2.59, 2.61, 2.83, 2.84, 2.85]}, "widening_over_the_clean_boundary_A": 0.06, "grains'_slide_from_the_start_A": 0.01, "largest_change_in_a_distance_under_3.5_A_from_the_start_A": 0.15, "guest's_Bader_charge_e": -1.29}, "notes_on_the_results": {"doubts": ["The methods differ by more than twofold on what the guest adds, so its size is unsettled.", "In r²SCAN and PBEsol and LAK this cell or the clean one lacks the second, refined self-consistent run, so their difference is less sure."]}}], "the_boundary": {"about": "In r²SCAN, for the clean boundary in the periodic bicrystal. A bond joins unlike atoms within 3.23 Å. An atom is disturbed if its neighbours lie, as a root mean square, over a tenth of the shortest bond from their places in either grain.", "lattice_constants_A": [2.983, 2.983, 2.983], "energy_J_m2": 1.557, "excess_volume_A3_per_A2": 0.43, "repeat's_area_A2": 15.4, "the_boundary's_plane_is": "a mirror", "disturbed_atoms_per_nm2": 32.4, "net_bonds_missing_per_nm2": 13.0, "shortest_distances_A": {"bicrystal": {"Al–Al": 2.92, "Al–Ru": 2.49, "Ru–Ru": 2.32}, "bulk": {"Al–Al": 2.98, "Al–Ru": 2.58, "Ru–Ru": 2.98}}}, "structure_at_6.49_guests_per_nm2": {"guest's_place_among_the_atoms_between_counted_from_0": 9, "repeat_in_the_plane_A": [[4.2186, 0.0, 0.0], [2.1093, 3.6535, 0.0]], "lower_crystal": {"fills_the_heights_below_A": 3.203, "vectors_A": [[-2.1093, 3.6535, 0.0], [-4.2186, 0.0, 0.0], [-2.1093, 1.2178, 1.7223]], "atoms_A": [["Ru", 2.103, 0.003, 6.217], ["Al", 2.103, 0.003, 8.8]]}, "atoms_between_A": [["Al", 2.103, 0.004, 3.635], ["Ru", 2.103, 2.44, 4.492], ["Al", 4.212, 1.222, 5.369], ["Ru", 2.102, 0.005, 6.223], ["Al", 2.102, 2.441, 7.065], ["Ru", 4.211, 1.224, 8.046], ["Al", 2.101, 0.006, 8.687], ["Ru", 2.1, 2.443, 9.943], ["Al", 4.21, 1.227, 10.427], ["P", 2.102, 0.012, 11.301], ["Al", 2.115, 2.441, 12.763], ["Ru", 2.118, 0.004, 13.545], ["Al", 4.227, 1.222, 14.461], ["Ru", 2.118, 2.44, 15.292], ["Al", 2.117, 0.004, 16.218], ["Ru", 4.227, 1.223, 17.046], ["Al", 2.117, 2.441, 17.889], ["Ru", 2.117, 0.005, 18.783], ["Al", 4.226, 1.223, 19.617], ["Ru", 2.117, 2.441, 20.488], ["Al", 2.117, 0.006, 21.359]], "upper_crystal": {"fills_the_heights_above_A": 21.78, "vectors_A": [[2.1093, -3.6535, 0.0], [4.2186, 0.0, 0.0], [2.1093, -1.2178, 1.7223]], "atoms_A": [["Ru", 2.117, 0.006, 18.766], ["Al", 2.117, 0.006, 21.349]]}}, "run_times": ["r²SCAN relaxation between two leads, in our DFT code, 2 runs (37 atoms): 12 to 110 s each on 16 vCPUs (AMD EPYC, Intel Xeon 6975P-C).", "r²SCAN relaxation of a bicrystal and its third vector, in our DFT code, 2 runs (112 atoms): 30 to 79 s each on 32 vCPUs (Intel Xeon).", "r²SCAN relaxation between two leads, in our DFT code, 2 runs (74 to 148 atoms): 47 to 248 s each on 32 vCPUs (AMD EPYC).", "r²SCAN transmission in our DFT code, 2 runs (110 to 220 atoms): 2,113 to 5,619 s each on 32 vCPUs (Intel Xeon).", "PBEsol transmission in our DFT code, 2 runs (110 to 220 atoms): 510 to 3,022 s each on 32 vCPUs (AMD EPYC, Intel Xeon).", "LAK transmission in our DFT code, 2 runs (110 to 220 atoms): 1,790 to 5,464 s each on 32 vCPUs (AMD EPYC, AMD EPYC 9755).", "r²SCAN transmission in our DFT code, 2 runs (55 atoms): 186 to 832 s each on 16 vCPUs (Intel Xeon).", "PBEsol transmission in our DFT code, 2 runs (55 atoms): 139 to 851 s each on 16 vCPUs (Intel Xeon 6975P-C).", "LAK transmission in our DFT code, 2 runs (55 atoms): 338 to 1,230 s each on 16 vCPUs (Intel Xeon, Intel Xeon 6975P-C).", "r²SCAN relaxation of a bicrystal and its third vector, in our DFT code, 4 runs (28 to 56 atoms): 13 to 89 s each on 16 vCPUs (AMD EPYC, Intel Xeon)."]}